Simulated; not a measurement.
{"formula": "Co3Ru", "space_group": "P-6m2", "property": "electric field gradients and quadrupole couplings", "method": {"name": "r²SCAN", "program": "dft", "known_error": "In our tests on 74 crystals, none a known magnet or with a U, 83 quadrupole couplings lay typically 10% from the measured ones, but small ones can be far off, and in four salts with nearly degenerate d orbitals Fe's Mössbauer splittings were mostly 1.6 to 3 times too large."}, "notes": ["The gradients are for atoms at rest. Vzz is the tensor's principal value of largest size. A coupling is the size of eQVzz/h, for the isotope's tabulated quadrupole moment Q (Stone, IAEA, INDC(NDS)-0833, 2021). A site's number counts its element's sites in the structure's order.", "The gradients are those of the magnetic state, whose order, uneven filling of the orbitals or slight distortion can give a site a gradient or an asymmetry that the structure's symmetry forbids. Where it makes a site's atoms differ, the largest is given. An NQR line leaves out the hyperfine field of that order, which would split it.", "The remaining notes are on the crystal's structure and ground state.", "r²SCAN puts the magnetic metals Cr, Fe and Co too low in energy beside many of their compounds, so one that has been made can seem unstable, most of all where that element is among its competing phases.", "r²SCAN can give a metal moments that are too large, or that the real one lacks, and can choose the wrong order."], "caution": "Some of these results are doubtful; see the notes after them.", "values": {"sites": {"Co1": {"Vzz_1e21_V_per_m2": -3.1, "asymmetry": 0.0, "Vzz_axis": "along c", "isotope": "59Co", "quadrupole_coupling_size_MHz": 31.5, "highest_NQR_line_MHz": 6.75}, "Co2": {"Vzz_1e21_V_per_m2": -0.89, "asymmetry": 0.0, "Vzz_axis": "along c", "isotope": "59Co", "quadrupole_coupling_size_MHz": 9.06, "highest_NQR_line_MHz": 1.94}, "Ru": {"Vzz_1e21_V_per_m2": 3.69, "asymmetry": 0.0, "isotope": "101Ru", "quadrupole_coupling_size_MHz": 41.1, "highest_NQR_line_MHz": 12.3}}}, "structure": {"cell": {"a": 2.574, "c": 8.062}, "sites": [["Co", "1a", 0, 0, 0], ["Co", "2h", "1/3", "2/3", 0.2428], ["Ru", "1b", 0, 0, 0.5]], "relaxed_in": "r²SCAN", "starting_structure": "an ordered model of a disordered alloy, made by putting other elements into a structure from the Materials Project or the Crystallography Open Database and relaxing it with the learned potential PET-OMat"}, "ground_state": {"method": "r²SCAN", "program": "dft", "energy_above_hull_meV_per_atom": 150, "magnetic_order": "antiferromagnetic"}, "notes_on_the_results": {"notes": ["By Löwdin's projections, Co1's d orbitals hold 7.76 electrons, and dxy + dx²−y² − (dxz + dyz)/2 − dz² is −0.07, with z along the axis of Vzz; Co2's d orbitals hold 7.74 electrons, and dxy + dx²−y² − (dxz + dyz)/2 − dz² is +0.04, with z along the axis of Vzz. These counts move charge from anions to cations, so they compare only between sites with like neighbours, and to about 0.03 electron. A positive imbalance makes Vzz more positive, but uneven p orbitals, which aren't counted, often outweigh it.", "At Ru, a coarser mesh of k-points may change the gradient by up to a quarter, or by 0.04 × 10²¹ V/m² where it is small.", "The remaining notes are on the crystal's structure and ground state.", "Another structure of this formula, one built by analogy with a form of RuIr₃, in space group I4/mmm, lies 11 meV per atom below the crystal."]}, "run_times": {"this_property": ["r²SCAN single point with electric field gradients, 2 runs (8 atoms, spin-polarised): 41 s (2,500 k-points) and 46 s (5,120 k-points) on 16 vCPUs (AMD EPYC).", "r²SCAN single point (8 atoms, 1,083 k-points, spin-polarised): 48 s on 4 vCPUs (AMD EPYC).", "Together these used 26 vCPU-minutes."]}}